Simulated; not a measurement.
{"formula": "Sn3SeS2", "space_group": "P-3m1", "property": "lattice thermal conductivity", "of": {"temperature_K": 600}, "method": {"name": "the phonons' Boltzmann equation by relaxation times, with three-phonon and isotope scattering but none by electrons, and wave-like tunnelling between branches, on forces from r²SCAN+rVV10", "program": "The DFT code and phono3py 4.13, with our own scripts for the force constants", "known_error": "In our tests near 300 K, some in PBEsol, crystals that were too anharmonic for this method or had imaginary modes came out at 0.3 to 4 times the measured value."}, "notes": ["Se and S are ordered here on sites with like surroundings, over which a real sample may mix them at random. The conductivity is the ordered model's. Scattering by disorder is left out, so the disordered alloy's may be several times lower, above all where it mixes unlike masses.", "An element's sites are numbered in the order in which the structure lists them.", "The supercells' electrons are smeared by 0.2 eV, which weakens any anomaly that comes from the Fermi surface.", "The values leave out spin–orbit coupling.", "The remaining notes are on the crystal's structure and ground state.", "The ground state's two gaps alone don't show whether spin–orbit coupling has inverted the bands."], "caution": "Some of these results are doubtful; see the notes after them.", "structure": {"cell": {"a": 4.134, "c": 10.132}, "sites": [["Sn", "1a", 0, 0, 0], ["Sn", "2d", "1/3", "2/3", 0.3244], ["Se", "1b", 0, 0, 0.5], ["S", "2d", "1/3", "2/3", 0.8379]], "relaxed_in": "r²SCAN+rVV10", "starting_structure": "a calculated one from the Open Quantum Materials Database"}, "values": {"conductivity_W_per_m_K": null}, "ground_state": {"method": "r²SCAN+rVV10", "program": "dft", "energy_above_hull_meV_per_atom": 77, "magnetic_order": "none"}, "notes_on_the_results": {"notes": ["The conductivity isn't settled, since the fitted force constants give imaginary phonons, among them one of 50i cm⁻¹ at M (in the Brillouin zone of P-3m1), with 45% of its kinetic energy on S, 37% on Sn (24% on Sn2 and 13% on Sn1) and 17% on Se. That may be the fit's error or a real instability.", "With the imaginary modes simply left out, phono3py gives 0.80 W/(m K) at 600 K, as a mean over directions, with principal values from 0.77 to 0.82. That is by relaxation times and tunnelling, and without four-phonon scattering. It may be far off, and counts as no value. In our test in DFT, five real crystals with modes of up to 110i cm⁻¹ came out at 0.3 to 1.9 times their measured conductivities.", "In r²SCAN+rVV10 the crystal has no gap, or one of under 0.1 eV. Heat that electrons carry, which is most of a good metal's, is left out, and so is their scattering of phonons. In our test, InAs, InSb and black phosphorus, whose calculated gaps are under 0.1 eV, came within 13% of their measured conductivities. Cu, TiC and θ-TaN came within 15% of the lattice's part in published calculations that have that scattering, but W was 4 times as high. Al was about 2 to 3.5 times as high as published even without it. TiN, HfN, TaC and NbC, which were checked for their high values, were 4 to 9 times as high as published lattice parts.", "Its harmonic spectrum, by frozen waves, leaves it unsettled whether any mode is imaginary. The lowest came out at 71i cm⁻¹ at M. This metal's bands cross so steeply that the k-mesh of its ground state shows a gap. In our test on such a metal, KMo₃Se₃, a strongly imaginary mode vanished with three times the k-points along its chains.", "The remaining notes are on the crystal's structure and ground state.", "The ground state's bands, in r²SCAN+rVV10, touch or overlap only slightly, and that functional can close a real gap."]}, "run_times": {"this_property": ["Drawing of randomly displaced supercells: 1 s on 4 vCPUs (Intel Xeon).", "r²SCAN+rVV10 single point, 128 runs: from 7 s (18 atoms, 48 k-points) to 30 s (30 atoms, 72 k-points) on 16 vCPUs (AMD EPYC), summing to 31 min.", "phono3py, harmonic phonons, after a fit of force constants to given forces (6 atoms, 2,023 q-points): 8 s on 16 vCPUs (AMD EPYC).", "phono3py, phonon Boltzmann transport by relaxation times with three-phonon scattering, after a fit of force constants to given forces (6 atoms, 2,023 q-points): 1.9 min on 16 vCPUs (AMD EPYC).", "Together these used 8.9 vCPU-hours."]}}